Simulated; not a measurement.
{"series": "recombinative desorption, as the site changes (reaction: Cl* + H* → HCl(g); crystal: GaN; face: (10-10); cover of the other sites: none)", "what_changes": "the site", "about": "These values are gathered from the members' own records, and the series may have further members that aren't given here. A pair of members is compared in the methods that have both. The methods disagree on it if two put it in opposite orders, each by more than any stated margin, and it's otherwise too close to tell if one is within that margin. Signs are counted likewise. A percentage is null where the mean size is within the margin. Agreement between methods doesn't show that they're right.", "quantities": [{"quantity": "the largest rise on the whole way from the reactants to the products, any desorption included, in eV", "methods_and_checks": ["Plane-wave PAW DFT on slabs in the DFT code, with no zero-point terms. A learned potential proposed the structures, r²SCAN+rVV10 converged them, and any other method is a single point on those. This sort of step missed our check against measurements. Against 6 measured barriers to the desorption of H₂ from Si, Ge and diamond, and of HCl and HBr from Ge, with zero-point terms added and the lowest of our mechanisms for each, r²SCAN+rVV10 was off by 0.33 eV on average (15% of their mean size), and too high in 4. On the same structures the error was 0.34 eV (15%) in HSE06-D3(BJ), 0.43 eV (19%) in rev-vdW-DF2, 0.49 eV (21%) in RPBE. Of 8 differences over 0.3 eV between those cases, r²SCAN+rVV10 had the right sign in 8, and was off by 0.63 eV (39%) on average. Most of the references rest on desorption peaks with an assumed prefactor, and are uncertain by about 15%. The largest misses, on diamond, are each for one mechanism. RPBE has no dispersion term, so can put a state that dispersion binds, as it does a large adsorbed molecule, far too high. The methods' agreement is therefore also counted without it."], "members": [{"member": "at two bonded surface atoms (Ga–Cl and N–H)", "note": "No saddle was found.", "r²SCAN+rVV10": 3.18, "HSE06-D3(BJ)": 3.26, "rev-vdW-DF2": 2.89, "RPBE": 2.52, "ωB97M-V": 3.22}, {"member": "at two top atoms that face each other across a trough (Ga–Cl and N–H)", "note": "No saddle was found.", "r²SCAN+rVV10": 2.87, "HSE06-D3(BJ)": 2.95, "rev-vdW-DF2": 2.62, "RPBE": 2.23, "ωB97M-V": 2.91}], "agreement": {"margin": 0.03, "all methods but RPBE": {"on_each_member's_sign": {"agree": 2, "disagree": 0}, "on_each_pair's_order": {"agree": 1, "disagree": 0}}, "all methods": {"on_each_member's_sign": {"agree": 2, "disagree": 0}, "on_each_pair's_order": {"agree": 1, "disagree": 0}}, "HSE06-D3(BJ) against r²SCAN+rVV10": {"on_each_member's_sign": {"agree": 2, "disagree": 0}, "on_each_pair's_order": {"agree": 1, "disagree": 0}, "mean_difference": 0.08, "mean_absolute_difference_as_percent_of_the_mean_size": 2.6, "mean_absolute_difference_in_changes_between_members_as_percent_of_their_mean_size": 0.0}, "rev-vdW-DF2 against r²SCAN+rVV10": {"on_each_member's_sign": {"agree": 2, "disagree": 0}, "on_each_pair's_order": {"agree": 1, "disagree": 0}, "mean_difference": -0.27, "mean_absolute_difference_as_percent_of_the_mean_size": 8.9, "mean_absolute_difference_in_changes_between_members_as_percent_of_their_mean_size": 12.9}, "ωB97M-V against r²SCAN+rVV10": {"on_each_member's_sign": {"agree": 2, "disagree": 0}, "on_each_pair's_order": {"agree": 1, "disagree": 0}, "mean_difference": 0.04, "mean_absolute_difference_as_percent_of_the_mean_size": 1.3, "mean_absolute_difference_in_changes_between_members_as_percent_of_their_mean_size": 0.0}, "RPBE against r²SCAN+rVV10": {"on_each_member's_sign": {"agree": 2, "disagree": 0}, "on_each_pair's_order": {"agree": 1, "disagree": 0}, "mean_difference": -0.65, "mean_absolute_difference_as_percent_of_the_mean_size": 21.5, "mean_absolute_difference_in_changes_between_members_as_percent_of_their_mean_size": 6.5}}}, {"quantity": "the reaction energy, in eV", "methods_and_checks": ["Plane-wave PAW DFT on slabs in the DFT code, with no zero-point terms. A learned potential proposed the structures, r²SCAN+rVV10 converged them, and any other method is a single point on those. This sort of step missed our check against measurements. Against 6 measured barriers to the desorption of H₂ from Si, Ge and diamond, and of HCl and HBr from Ge, with zero-point terms added and the lowest of our mechanisms for each, r²SCAN+rVV10 was off by 0.33 eV on average (15% of their mean size), and too high in 4. On the same structures the error was 0.34 eV (15%) in HSE06-D3(BJ), 0.43 eV (19%) in rev-vdW-DF2, 0.49 eV (21%) in RPBE. Of 8 differences over 0.3 eV between those cases, r²SCAN+rVV10 had the right sign in 8, and was off by 0.63 eV (39%) on average. Most of the references rest on desorption peaks with an assumed prefactor, and are uncertain by about 15%. The largest misses, on diamond, are each for one mechanism. RPBE has no dispersion term, so can put a state that dispersion binds, as it does a large adsorbed molecule, far too high. The methods' agreement is therefore also counted without it."], "members": [{"member": "at two bonded surface atoms (Ga–Cl and N–H)", "r²SCAN+rVV10": 3.18, "HSE06-D3(BJ)": 3.26, "rev-vdW-DF2": 2.89, "RPBE": 2.52, "ωB97M-V": 3.22}, {"member": "at two top atoms that face each other across a trough (Ga–Cl and N–H)", "r²SCAN+rVV10": 2.87, "HSE06-D3(BJ)": 2.95, "rev-vdW-DF2": 2.62, "RPBE": 2.23, "ωB97M-V": 2.91}], "agreement": {"margin": 0.03, "all methods but RPBE": {"on_each_member's_sign": {"agree": 2, "disagree": 0}, "on_each_pair's_order": {"agree": 1, "disagree": 0}}, "all methods": {"on_each_member's_sign": {"agree": 2, "disagree": 0}, "on_each_pair's_order": {"agree": 1, "disagree": 0}}, "HSE06-D3(BJ) against r²SCAN+rVV10": {"on_each_member's_sign": {"agree": 2, "disagree": 0}, "on_each_pair's_order": {"agree": 1, "disagree": 0}, "mean_difference": 0.08, "mean_absolute_difference_as_percent_of_the_mean_size": 2.6, "mean_absolute_difference_in_changes_between_members_as_percent_of_their_mean_size": 0.0}, "rev-vdW-DF2 against r²SCAN+rVV10": {"on_each_member's_sign": {"agree": 2, "disagree": 0}, "on_each_pair's_order": {"agree": 1, "disagree": 0}, "mean_difference": -0.27, "mean_absolute_difference_as_percent_of_the_mean_size": 8.9, "mean_absolute_difference_in_changes_between_members_as_percent_of_their_mean_size": 12.9}, "ωB97M-V against r²SCAN+rVV10": {"on_each_member's_sign": {"agree": 2, "disagree": 0}, "on_each_pair's_order": {"agree": 1, "disagree": 0}, "mean_difference": 0.04, "mean_absolute_difference_as_percent_of_the_mean_size": 1.3, "mean_absolute_difference_in_changes_between_members_as_percent_of_their_mean_size": 0.0}, "RPBE against r²SCAN+rVV10": {"on_each_member's_sign": {"agree": 2, "disagree": 0}, "on_each_pair's_order": {"agree": 1, "disagree": 0}, "mean_difference": -0.65, "mean_absolute_difference_as_percent_of_the_mean_size": 21.5, "mean_absolute_difference_in_changes_between_members_as_percent_of_their_mean_size": 6.5}}}]}